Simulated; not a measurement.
{"formula": "RbTl2YCl6", "space_group": "R3", "property": "band gap", "method": {"name": "HSE06, without phonons or spin–orbit coupling, but for the values that name the coupling", "program": "dft", "known_error": "In our tests on ten halides of Tl or Pb, HSE06 without spin–orbit coupling missed the measured gap by 0.3 eV on average, either way."}, "notes": ["The change that spin–orbit coupling makes to the gap is from HSE06 made self-consistent with it.", "In our tests on five halides of Tl or Pb, HSE06's gap with the coupling was 0.4 to 1.0 eV narrower than the measured one.", "Coordinates of k are in the reciprocal axes of the conventional cell."], "caution": "The crystal's structure or ground state is in some doubt; see the notes after the results.", "values": {"band_gap_eV": 5.28, "gap_type": "indirect", "valence_top_at": "zone-boundary point k = (0, 0, 1.5)", "conduction_bottom_at": "zone-boundary point k = (0, 0.5, 1)", "least_direct_gap_eV": 5.43, "least_direct_gap_at": "zone-boundary point k = (0, 0, 1.5)", "band_gap_with_spin_orbit_eV": 4.92, "least_direct_gap_with_spin_orbit_eV": 5.06}, "structure": {"cell": {"a": 7.927, "c": 17.959}, "sites": [["Rb", "3a", 0, 0, 0], ["Tl", "3a", 0, 0, 0.2281], ["Tl", "3a", 0, 0, 0.7429], ["Y", "3a", 0, 0, 0.5152], ["Cl", "9b", 0.0063, 0.7433, 0.6084], ["Cl", "9b", 0.0793, 0.3603, 0.1065]], "relaxed_in": "r²SCAN+rVV10", "starting_structure": "a calculated one from the Alexandria database"}, "ground_state": {"method": "r²SCAN+rVV10", "program": "dft", "energy_above_hull_meV_per_atom": 52, "band_gap_eV": 4.65, "band_gap_with_spin_orbit_eV": 4.27, "magnetic_order": "none"}, "notes_on_the_results": {"notes": ["The remaining notes are on the crystal's structure and ground state.", "The crystal's relaxation moved far from the starting structure."]}, "run_times": {"this_property": ["HSE06 single point with band energies, 2 runs (10 atoms): 17 s (16 k-points, bands at 2 k-points) and 22 s (3×3×3 k-mesh, bands at 3 k-points) on 16 vCPUs (Intel Xeon).", "HSE06+SOC single point with band energies (10 atoms, 16 k-points, bands at 2 k-points): 71 s on 16 vCPUs (AMD EPYC).", "Together these used 29 vCPU-minutes."]}}